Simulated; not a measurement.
{"reaction": "AsMe3 + HF → AsMe2F + CH4", "what": "Exchange of Me in trimethylarsine with HF, in the gas", "ligands": {"Me": "methyl"}, "about": "Each species is calculated as one uncharged molecule in vacuum, in its lowest form found, whatever its form in a real solid, liquid or vapour. Molecules are chosen to fill series, and some have never been made.", "series": ["Exchange of Me in MMe3 with HF, in the gas", "Exchange of X in AsX3 with HF, in the gas", "Exchange of Me in AsMe3 with a co-reactant, in the gas"], "method": {"program": "The DFT code, in Gaussian basis sets, with all electrons and scalar relativity (X2C).", "structures": "Shapes, conformers and spins were searched with the learned potential OrbMol-v2. The lowest few of each spin were then relaxed in PBE0-D3(BJ), which also gave the harmonic vibrations. That used x2c-TZVPPall on C and H, and the energies' basis on other atoms.", "energies": "Single points on those structures, each with a search for lower electronic states, in x2c-TZVPPall (quadruple zeta from K on) with added diffuse functions, and with no counterpoise correction. Open shells are unrestricted, and so is a singlet where that lowers it. Each species has the spin that is lowest in ωB97M-V, which is the main method. ωB97M(2) is a double hybrid.", "CCSD(T)": "On restricted Hartree–Fock orbitals, in x2c-TZVPPall, plus MP2's change on going to x2c-QZVPPall with added diffuse functions. Hf to Hg instead have cc-pwCVTZ-PP and cc-pwCVQZ-PP, with core potentials. The valence is correlated, with any shells just under it, and the rest is frozen. It isn't extrapolated to a complete basis.", "thermal_terms": "An ideal gas at 1 bar, of rigid rotors with PBE0-D3(BJ)'s unscaled harmonic vibrations. The entropy of modes under about 100 cm⁻¹ is damped by Grimme's formula. Only one conformer counts, so entropies and free energies of floppy molecules are rough. All the methods share these terms, and the spin–orbit shift.", "charges_and_bond_orders": "Intrinsic charges and spin populations come from the DFT code's own form of intrinsic atomic orbitals, and bond orders are Wiberg–Mayer indices in similar orbitals.", "spin_orbit_coupling": "Only degenerate radicals' first-order lowering is counted, from their PBE0 orbitals, or for a free atom from the DFT code's built-in PBE atom."}, "check_against_measurements": "On 30 measured exchange enthalpies (nearly all the mean, per ligand, of replacing all of a centre's halides, methyls or hydrides with HF or water), ωB97M-V is off by a mean of 5 kJ/mol (11%), and passes the marks that were set beforehand. Its changes between like molecules are 19% off, and 58 of the 58 clear ones have the right sign. The other methods' mean errors are PBE0-D3(BJ) 15% on 32, r²SCAN-D4 10% on 32, ωB97M(2) 9.7%, CCSD(T) 7.6%. Cases that the two ωB97M functionals were probably fitted to don't count for those.", "check_of_the_search": "Of 139 random reactions that were searched again, with 2.5 times the effort and other random starts, 0 of 263 species and 2 of 32 saddles came out over 4 kJ/mol lower. The largest fall in a barrier was 41 kJ/mol (13%). The reaction enthalpies moved by a mean of 0.1 kJ/mol (0.04%). That leaves out 1 whose repeat hadn't ended.", "products_less_reactants": {"enthalpy_at_298_K_kJ_per_mol": {"ωB97M-V": -58.6, "PBE0-D3(BJ)": -50.0, "r²SCAN-D4": -62.6, "ωB97M(2)": -55.5, "CCSD(T)": -44.9}, "agreement": "The 5 values agree on its sign. They span 18 kJ/mol, or 30% of ωB97M-V's.", "its_parts_kJ_per_mol": {"ωB97M-V electronic energy": -58.6, "spin–orbit shift": 0.0, "PBE0-D3(BJ) zero-point energy": 0.7, "heating to 298 K": -0.7}, "PBE0-D3(BJ)_entropy_at_298_K_J_per_mol_K": 9, "ωB97M-V_Gibbs_energy_at_1_bar_kJ_per_mol": {"298 K": -61, "500 K": -63, "700 K": -63}, "D3(BJ)_dispersion's_part_of_PBE0's_value_kJ_per_mol": 5.3}, "barrier": {"path": "One step, in the reactant's spin, in which one molecule of the co-reactant binds to the centre, and passes a hydrogen to the leaving ligand's donor atom. No other mechanism was searched, and one may be faster. Any complex of the two reactants isn't calculated here. Where a Lewis acid meets a base such as NH3 or H2O, the barrier from their complex can be higher by 100 kJ/mol or more.", "search": "It's the lowest found in 16 tries with the learned potential OrbMol-v2, refined in PBE0-D3(BJ). It was followed downhill to both sides in PBE0-D3(BJ) too.", "check_against_measurements": "This kind of step is unchecked, as the check had no such case. A check on 9 measured activation energies (of β-hydride elimination from alkyls of B, Al and Ga, and of the decay of SiH4, Si2H6 and GeH4) missed its marks, as only 5 gave a saddle in PBE0. With ωB97M-V added for such saddles, 9 of the same cases give one, and ωB97M-V is off by a mean of 10 kJ/mol (6.3%), and most on Si2H6, whose saddle lies under its products. Its changes between like molecules are 83% off, and too few are clear for a verdict.", "from_the_separate_reactants_to_the_saddle_without_tunnelling": {"enthalpy_at_298_K_kJ_per_mol": {"ωB97M-V": 193.6, "PBE0-D3(BJ)": 189.3, "r²SCAN-D4": 175.6, "ωB97M(2)": 203.4, "CCSD(T)": 214.6}, "agreement": "The 5 values agree on its sign. They span 39 kJ/mol, or 20% of ωB97M-V's.", "its_parts_kJ_per_mol": {"ωB97M-V electronic energy": 202.7, "spin–orbit shift": 0.0, "PBE0-D3(BJ) zero-point energy": -4.3, "heating to 298 K": -4.9}, "PBE0-D3(BJ)_entropy_at_298_K_J_per_mol_K": -131, "ωB97M-V_Gibbs_energy_at_1_bar_kJ_per_mol": {"298 K": 232, "500 K": 260, "700 K": 287}, "D3(BJ)_dispersion's_part_of_PBE0's_value_kJ_per_mol": -4.9}, "saddle_in_PBE0-D3(BJ)": {"imaginary_wavenumber_cm⁻¹": 846, "breaking": [{"bond": "F–H", "length_Å": 1.332, "order": 0.22}, {"bond": "As–C", "length_Å": 2.433, "order": 0.35}], "forming": [{"bond": "C–H", "length_Å": 1.245, "order": 0.54}, {"bond": "As–F", "length_Å": 2.207, "order": 0.24}], "moving_hydrogen's_intrinsic_charge_e": 0.3, "centre's_intrinsic_charge_e": 0.87, "atoms_Å": "As 0.000 0.000 0.000; C -1.667 -1.766 0.156; H -1.707 -2.062 -0.888; H -2.409 -1.007 0.385; H -1.883 -2.636 0.787; C -1.127 0.479 -1.562; H -2.143 0.727 -1.261; H -0.652 1.384 -1.957; H -1.142 -0.277 -2.347; C 1.441 -0.671 -1.118; H 1.645 0.064 -1.899; H 1.133 -1.608 -1.582; H 2.313 -0.850 -0.496; F 0.660 -1.690 1.256; H -0.539 -1.748 0.681"}}, "rates": {"method": "Transition-state theory for this one path, with no tunnelling or recrossing, for a free precursor molecule in 100 Pa of the co-reactant. It's capped where the step or its reverse would outrun the collisions of hard spheres 5 Å across. Where the two bind by over about 90 kJ/mol, most of the precursor can be held as their complex, and reacts more slowly than this. It's the forward rate alone, in the high-pressure limit, so a small molecule at a reactor's pressure can be far slower, and a surface far faster. The rates aren't checked against measurements, and an error of 10 kJ/mol changes one 8-fold at 300 °C. The methods share their entropies, whose error can be tenfold too, and isn't in the spread.", "200 °C": {"log10_of_the_rate_per_s": {"ωB97M-V": -18.3, "PBE0-D3(BJ)": -17.8, "r²SCAN-D4": -16.3, "ωB97M(2)": -19.3, "CCSD(T)": -20.6}, "spread_across_methods_in_powers_of_ten": 4.3, "in_ωB97M-V": {"set_by": "the saddle", "ΔH_kJ_per_mol": 193, "log10_of_the_prefactor_of_exp(−ΔH/RT)_per_s": 3.1}}, "300 °C": {"log10_of_the_rate_per_s": {"ωB97M-V": -14.5, "PBE0-D3(BJ)": -14.1, "r²SCAN-D4": -12.8, "ωB97M(2)": -15.4, "CCSD(T)": -16.4}, "spread_across_methods_in_powers_of_ten": 3.6, "in_ωB97M-V": {"set_by": "the saddle", "ΔH_kJ_per_mol": 193, "log10_of_the_prefactor_of_exp(−ΔH/RT)_per_s": 3.1}}, "400 °C": {"log10_of_the_rate_per_s": {"ωB97M-V": -11.8, "PBE0-D3(BJ)": -11.5, "r²SCAN-D4": -10.4, "ωB97M(2)": -12.6, "CCSD(T)": -13.4}, "spread_across_methods_in_powers_of_ten": 3.0, "in_ωB97M-V": {"set_by": "the saddle", "ΔH_kJ_per_mol": 194, "log10_of_the_prefactor_of_exp(−ΔH/RT)_per_s": 3.2}}}, "species": [{"species": "AsMe3", "name": "trimethylarsine", "formula": "C3H9As", "spin": "singlet", "starts_relaxed": {"by the learned potential": 16, "by DFT, until clearly higher": 1}, "in_PBE0-D3(BJ)": {"bonds_to_the_centre": [{"ligand": "Me", "count": 3, "distances_Å": {"As–C": 1.963}, "bond_order": 0.97, "relaxed_force_constant_N_per_m": 248, "ligand's_intrinsic_charge_e": -0.19}], "angles_degrees": {"C–As–C": [97]}, "centre's_charge_e": {"intrinsic": 0.56, "Bader": 0.91}, "dipole_moment_D": 0.94, "highest_filled_level_eV": -6.54, "orbital_gap_eV": 6.38, "zero_point_energy_kJ_per_mol": 290.5, "entropy_at_298_K_J_per_mol_K": 335, "strongest_harmonic_infrared_bands_[cm⁻¹,km/mol]": [[596, 35], [903, 54], [1462, 19], [3050, 48], [3148, 54]], "atoms_Å": "As 0.000 0.000 0.000; C -1.129 -1.606 0.022; H -1.342 -1.947 -0.992; H -2.065 -1.380 0.533; H -0.617 -2.397 0.570; C -1.050 1.008 -1.318; H -1.984 1.333 -0.860; H -0.490 1.891 -1.625; H -1.269 0.396 -2.194; C 1.353 -0.681 -1.249; H 2.005 0.138 -1.554; H 0.884 -1.119 -2.132; H 1.957 -1.436 -0.748"}}, {"species": "HF", "name": "hydrogen fluoride", "formula": "HF", "smiles": "F", "spin": "singlet"}, {"species": "AsMe2F", "name": "fluorodimethylarsine", "formula": "C2H6AsF", "spin": "singlet", "starts_relaxed": {"by the learned potential": 16, "by DFT, until clearly higher": 1}, "in_PBE0-D3(BJ)": {"bonds_to_the_centre": [{"ligand": "Me", "count": 2, "distances_Å": {"As–C": 1.95}, "bond_order": 0.97, "relaxed_force_constant_N_per_m": 252, "ligand's_intrinsic_charge_e": -0.18}, {"ligand": "F", "count": 1, "distances_Å": {"As–F": 1.765}, "bond_order": 0.66, "relaxed_force_constant_N_per_m": 368, "ligand's_intrinsic_charge_e": -0.55}], "angles_degrees": {"C–As–C": [97], "C–As–F": [96]}, "centre's_charge_e": {"intrinsic": 0.91, "Bader": 1.28}, "dipole_moment_D": 2.49, "highest_filled_level_eV": -7.21, "orbital_gap_eV": 6.77, "zero_point_energy_kJ_per_mol": 198.6, "entropy_at_298_K_J_per_mol_K": 332, "strongest_harmonic_infrared_bands_[cm⁻¹,km/mol]": [[593, 38], [643, 86], [823, 12], [909, 19], [1464, 19]], "atoms_Å": "As 0.000 0.000 0.000; C -1.258 -1.417 0.458; H -2.180 -1.297 -0.110; H -1.471 -1.383 1.526; H -0.801 -2.380 0.219; C -0.129 -0.205 -1.935; H -1.175 -0.224 -2.241; H 0.387 0.619 -2.424; H 0.354 -1.143 -2.217; F -1.162 1.324 0.120"}}, {"species": "CH4", "name": "methane", "formula": "CH4", "smiles": "C", "spin": "singlet"}], "run_times": ["search over shapes, conformers and spins, with the learned potential OrbMol-v2, 4 runs (2 to 13 atoms): 10 to 44 s each on 4 vCPUs (AMD EPYC).", "PBE0-D3(BJ) relaxations and vibrations, in the DFT code, 4 runs (2 to 13 atoms): 4 to 126 s each on 4 vCPUs (AMD EPYC).", "single points in four functionals, with PBE0's charges and bond orders, in the DFT code, 5 runs (2 to 15 atoms): 9 to 116 s each on 4 vCPUs (AMD EPYC).", "CCSD(T) in a triple-zeta basis, and MP2 in a quadruple-zeta one, in the DFT code, 2 runs (13 to 15 atoms): 41 to 105 s each on 16 vCPUs (AMD EPYC).", "CCSD(T) in a triple-zeta basis, and MP2 in a quadruple-zeta one, in the DFT code, 2 runs (2 to 5 atoms): 3 to 5 s each on 4 vCPUs (AMD EPYC).", "CCSD(T) in a triple-zeta basis, and MP2 in a quadruple-zeta one, in the DFT code (10 atoms): 45 s on 8 vCPUs (AMD EPYC).", "search for the saddle point, with the learned potential OrbMol-v2 (15 atoms): 170 s on 4 vCPUs (AMD EPYC).", "PBE0-D3(BJ) saddle search and vibrations, in the DFT code (15 atoms): 411 s on 4 vCPUs (AMD EPYC)."]}